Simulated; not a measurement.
{"formula": "U2PtSb4", "space_group": "P-4m2", "property": "band gap", "method": {"name": "HSE06, without phonons or spin–orbit coupling", "program": "dft", "known_error": "In our tests HSE06 closed several narrow gaps, of up to 0.3 eV, and an optical one of 0.75 eV. A zero can also be false where the real crystal has a lower symmetry."}, "notes": ["The run keeps the crystal's symmetry, so it could miss a gap that needs orbitals or charges to order.", "The remaining notes are on the crystal's structure and ground state.", "A partly filled 5f shell has several states in r²SCAN, and a calculation can end in one that is up to 0.1 eV per atom above the lowest, with another gap and another ranking of the magnetic orders. In our tests, r²SCAN's volumes for metals with moments on uranium ran from 4% too small to 7% too large.", "DFT can miss strong correlation in the 5f bands of uranium, so the real states at the Fermi level may be quite different.", "r²SCAN+rVV10 can give a metal moments that are too large, or that the real one lacks, and can choose the wrong order."], "caution": "The crystal's structure or ground state is in some doubt; see the notes after the results.", "structure": {"cell": {"a": 4.387, "c": 9.375}, "sites": [["U", "2g", 0, 0.5, 0.2369], ["Pt", "1a", 0, 0, 0], ["Sb", "1c", 0.5, 0.5, 0.5], ["Sb", "1d", 0, 0, 0.5], ["Sb", "2g", 0, 0.5, 0.8433]], "relaxed_in": "r²SCAN+rVV10", "starting_structure": "a guess, made by putting other elements into another crystal's structure, and relaxing or resizing it with learned potentials"}, "values": {"band_gap_eV": 0.0}, "ground_state": {"method": "r²SCAN+rVV10", "program": "dft", "energy_above_hull_meV_per_atom": 0, "band_gap_eV": 0.0, "band_gap_with_spin_orbit_eV": 0.0, "magnetic_order": "antiferromagnetic"}, "notes_on_the_results": {"notes": ["The remaining notes are on the crystal's structure and ground state.", "The ground state's moments on uranium are the spins alone, without the orbital moments that spin–orbit coupling brings. The real moments on uranium, and their order, may be quite different, and in many such metals they vanish."]}, "run_times": {"this_property": ["HSE06 single point with band energies, 2 runs (28 atoms, 8 k-points, bands at 7 k-points, spin-polarised): 19 to 36 min each on 32 vCPUs (Intel Xeon).", "PBEsol+U single point, 3 runs (28 atoms, 4 k-points, spin-polarised): 77 s to 3.5 min each on 4 vCPUs (Intel Xeon), summing to 6.4 min.", "PBEsol+U search for the lowest filling of the orbitals (28 atoms, 4 k-points, spin-polarised, light settings): 12 min on 4 vCPUs (Intel Xeon).", "Together these used 31 vCPU-hours."]}}